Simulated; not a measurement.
{"formula": "Ba6SbB3S12", "space_group": "P2_1/c", "property": "relaxed structure and ground state", "method": {"name": "BEEF-vdW", "program": "VASP 6.6.1", "in_general": "The crystal is relaxed with density functional theory in VASP, a plane-wave PAW code, using BEEF-vdW, a nonlocal van der Waals functional that was trained on molecules, solids and surfaces, with spin. DFT starts from a learned potential's guess (PET-MAD or PET-OMat) where that lies near the starting structure, and from the starting structure too where the guess goes far. A few collinear magnetic orders are tried wherever a moment survives, and the relaxation keeps the starting symmetry unless such an order lowers it. All this is at 0 K, for perfectly ordered crystals, without zero-point energy, spin–orbit coupling or a Hubbard U. VASP gives the energies, forces and stresses, and our own optimiser moves the atoms and the cell, with the stress corrected for the finite cutoff."}, "values": {"volume_Å3_per_atom": 26.81, "density_g_per_cm3": 3.84, "formation_energy_eV_per_atom": -1.496, "band_gap_eV": 2.7, "least_direct_gap_eV": 2.7, "magnetic_order": "none"}, "structure": {"cell": {"a": 13.119, "b": 21.36, "c": 8.612, "beta": 102.15}, "sites": [["Ba", "4e", 0.0126, 0.1561, 0.3638], ["Ba", "4e", 0.1088, 0.6326, 0.6626], ["Ba", "4e", 0.2617, 0.0816, 0.0567], ["Ba", "4e", 0.2672, 0.0104, 0.5528], ["Ba", "4e", 0.3679, 0.6383, 0.4056], ["Ba", "4e", 0.4914, 0.6651, 0.9652], ["Sb", "4e", 0.2571, 0.2453, 0.2329], ["B", "4e", 0.0561, 0.007, 0.767], ["B", "4e", 0.2429, 0.7215, 0.0253], ["B", "4e", 0.4727, 0.5297, 0.734], ["S", "4e", 0.0786, 0.0163, 0.2426], ["S", "4e", 0.0923, 0.0851, 0.7081], ["S", "4e", 0.1036, 0.205, 0.0371], ["S", "4e", 0.1507, 0.7311, 0.3897], ["S", "4e", 0.1615, 0.5475, 0.3467], ["S", "4e", 0.2227, 0.6371, 0.0306], ["S", "4e", 0.2616, 0.15, 0.407], ["S", "4e", 0.3396, 0.5555, 0.7323], ["S", "4e", 0.3587, 0.7449, 0.6536], ["S", "4e", 0.4004, 0.2063, 0.1138], ["S", "4e", 0.4337, 0.414, 0.3145], ["S", "4e", 0.4912, 0.5505, 0.2064]], "relaxed_in": "BEEF-vdW", "starting_structure": "a measured one from the Crystallography Open Database", "before_relaxation": {"space_group": "P2_1/c", "cell": {"a": 12.925, "b": 21.139, "c": 8.419, "beta": 101.74}, "sites": [["Ba", "4e", 0.0126, 0.159, 0.3737], ["Ba", "4e", 0.1091, 0.6313, 0.6559], ["Ba", "4e", 0.2638, 0.0829, 0.0563], ["Ba", "4e", 0.2687, 0.0124, 0.5466], ["Ba", "4e", 0.3694, 0.6373, 0.403], ["Ba", "4e", 0.4865, 0.667, 0.9672], ["Sb", "4e", 0.2602, 0.2471, 0.2368], ["B", "4e", 0.0562, 0.0051, 0.7679], ["B", "4e", 0.2359, 0.7206, 0.0245], ["B", "4e", 0.4715, 0.5309, 0.734], ["S", "4e", 0.0785, 0.0196, 0.2357], ["S", "4e", 0.0914, 0.0843, 0.7092], ["S", "4e", 0.1116, 0.2049, 0.0375], ["S", "4e", 0.1332, 0.7378, 0.3924], ["S", "4e", 0.1647, 0.5492, 0.3426], ["S", "4e", 0.2311, 0.6351, 0.0287], ["S", "4e", 0.2633, 0.1532, 0.4149], ["S", "4e", 0.3364, 0.5559, 0.7263], ["S", "4e", 0.3461, 0.7396, 0.6566], ["S", "4e", 0.4083, 0.2063, 0.1268], ["S", "4e", 0.4335, 0.4127, 0.3144], ["S", "4e", 0.4939, 0.5497, 0.2012]]}}, "measured": ["The calculation began from the structure of COD 4342932 (Li et al., Inorganic Chemistry, 2015, doi:10.1021/acs.inorgchem.5b00189)."], "notes_on_the_results": {"notes": ["Relaxed Ba₆SbB₃S₁₂: space group P2_1/c, 88 atoms in the primitive cell, 26.81 Å³ per atom, 3.84 g/cm³", "Neighbours: Ba1 and Ba2 have 8 S at 3.15 to 3.49 Å [1 more S at 4.08 to 4.10 Å]. Ba3 and Ba6 have 9 S at 3.20 to 3.73 Å. Ba4 has 8 S at 3.20 to 3.41 Å. Ba5 has 9 S at 3.14 to 3.45 Å. Sb has 3 S (1 at 2.47, 1 at 2.49 and 1 at 2.52 Å) [SbS₃ trigonal pyramid]. B1, B2 and B3 have 3 S at 1.81 to 1.83 Å. S1, S2, S4, S9, S11 and S12 have 1 B at 1.81 to 1.83 Å and 4 Ba at 3.14 to 3.51 Å. S3, S7 and S10 have 1 Sb at 2.47 to 2.52 Å and 4 Ba at 3.20 to 3.71 Å. S5, S6 and S8 have 1 B at 1.82 to 1.83 Å and 5 Ba at 3.20 to 3.73 Å. The shortest Ba–B distance is 3.49 Å and Ba–Sb 3.82 Å.", "Formation energy: −1.496 eV per atom, from bcc Ba (space group Im-3m), rhombohedral Sb (space group R-3m), α-rhombohedral B (space group R-3m) and orthorhombic S₈ (space group Fddd).", "Magnetism: no moments survive from a start with parallel spins.", "Band gap (BEEF-vdW): 2.70 eV, direct, at a point near k = (0.14, 0, −0.15). Here k is in the reciprocal axes of the conventional cell."]}, "run_times": {"this_calculation": ["The learned potential PET-MAD, first guess at the structure, which DFT may not use (88 atoms): 20 s on 4 vCPUs (AMD EPYC).", "VASP, BEEF-vdW single point, 2 runs (88 atoms): 29 min (4 k-points, spin-polarised, light settings) and 59 min (12 k-points) on 32 vCPUs.", "The learned potential PET-OMat, finite-difference Hessian to precondition DFT's relaxation (88 atoms): 40 s on 4 vCPUs (AMD EPYC).", "VASP, BEEF-vdW relaxation (88 atoms, 4 k-points, 6 steps): 2.4 h on 32 vCPUs (AMD EPYC).", "VASP, BEEF-vdW single point with band energies (88 atoms, 6 k-points, bands at 107 k-points): 6.5 h on 32 vCPUs (AMD EPYC).", "Together these used 334 vCPU-hours."]}}